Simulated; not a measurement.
{"formula": "P4S3", "space_group": "Pnma", "property": "relaxed structure and ground state", "method": {"name": "revPBE", "program": "dft", "in_general": "The crystal is relaxed with density functional theory in a plane-wave PAW code, using revPBE, a GGA functional, with spin. DFT starts from a learned potential's guess (PET-MAD or PET-OMat) where that lies near the starting structure, and from the starting structure too where the guess goes far. A few collinear magnetic orders are tried wherever a moment survives, and the relaxation keeps the starting symmetry unless such an order lowers it. All this is at 0 K, for perfectly ordered crystals, without zero-point energy, spin–orbit coupling, a Hubbard U or long-range dispersion forces."}, "caution": "Some of these results are doubtful; see the notes after them.", "values": {"volume_Å3_per_atom": 59.63, "density_g_per_cm3": 0.88, "formation_energy_eV_per_atom": -0.201, "band_gap_eV": 3.11, "least_direct_gap_eV": 3.11, "magnetic_order": "none"}, "structure": {"cell": {"a": 13.92, "b": 13.046, "c": 18.388}, "sites": [["P", "4c", 0.0382, 0.25, 0.0322], ["P", "4c", 0.072, 0.25, 0.2108], ["P", "4c", 0.1844, 0.25, 0.6652], ["P", "4c", 0.4976, 0.25, 0.9469], ["P", "8d", 0.0602, 0.1631, 0.7159], ["P", "8d", 0.1924, 0.1631, 0.1551], ["S", "4c", 0.1508, 0.25, 0.5531], ["S", "4c", 0.461, 0.25, 0.3676], ["S", "8d", 0.0272, 0.6254, 0.3742], ["S", "8d", 0.1337, 0.1254, 0.0526]], "relaxed_in": "revPBE", "starting_structure": "a calculated one from the Materials Project", "before_relaxation": {"space_group": "Pnma", "cell": {"a": 10.702, "b": 9.864, "c": 14.258}, "sites": [["P", "4c", 0.0228, 0.25, 0.0097], ["P", "4c", 0.0797, 0.25, 0.2358], ["P", "4c", 0.208, 0.25, 0.6789], ["P", "4c", 0.4683, 0.25, 0.965], ["P", "8d", 0.048, 0.137, 0.7428], ["P", "8d", 0.2301, 0.1366, 0.16], ["S", "4c", 0.1651, 0.25, 0.5357], ["S", "4c", 0.4315, 0.25, 0.3595], ["S", "8d", 0.0634, 0.5868, 0.3724], ["S", "8d", 0.1475, 0.0875, 0.0318]]}}, "notes_on_the_results": {"notes": ["Relaxed P₄S₃: space group Pnma, 56 atoms in the primitive cell, 59.63 Å³ per atom, 0.88 g/cm³", "Neighbours: P1 and P4 have 3 S at 2.13 Å. P2, P3, P5 and P6 have 1 S at 2.11 Å and 2 P at 2.27 Å. S1, S2, S3 and S4 have 2 P at 2.11 to 2.13 Å (103° apart).", "The strongest bonds, judged by their lengths, form separate P₄S₃ groups, and the shortest contact between those is S–S at 5.32 Å.", "DFT ends in this structure from a learned potential's guess. From the starting structure it ends in a similar one, which isn't clearly lower.", "Formation energy: −0.201 eV per atom, from black P (space group Cmce; measured enthalpies usually start from red P or else from white P, which lies higher) and orthorhombic S₈ (space group Fddd).", "Magnetism: no moments survive from a start with parallel spins.", "Band gap (revPBE): 3.11 eV, direct, at Γ."], "on_the_method": {"caveats": ["Its layers, chains or molecules are all but unbound in this functional, so its volume probably depends on where the relaxation stopped."]}}, "run_times": {"this_calculation": ["The learned potential PET-MAD, first guess at the structure, which DFT may not use (56 atoms): 13 s on 4 vCPUs (Intel Xeon).", "revPBE single point, 2 runs (56 atoms, 8 k-points, spin-polarised): 16 to 18 s each on 16 vCPUs (AMD EPYC).", "revPBE relaxation, 7 runs (56 atoms): from 9 s (2 k-points, 2 steps) to 1.9 min (8 k-points, 20 steps) on 16 vCPUs, summing to 5.5 min.", "revPBE single point with band energies, 2 runs (56 atoms, 4 k-points): 23 s (bands at 5 k-points) and 51 s (bands at 20 k-points) on 16 vCPUs (Intel Xeon).", "Together these used 2.0 vCPU-hours."]}}